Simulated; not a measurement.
{"formula": "ZnGa2O4", "space_group": "Imma", "property": "point defect", "of": {"defect": "N on O's site", "site": ["O", "8i", 0.2352, 0.25, 0.9979]}, "method": {"name": "r²SCAN supercell at one k-point, searched from several starting structures in PBEsol, corrected for its size, and set against HSE06's band edges", "program": "VASP 6.6.1, with our DFT code for the band edges and the permittivity, and pydefect 0.10.1 for the correction", "known_error": "Twenty-four acceptors' levels were 0.26 eV from measured ones on average, and mostly too deep; formation energies were 0.5 eV off for Schottky and Frenkel pairs, nearly all in halides, and a like calculation of neutral oxygen vacancies was 0.8 eV off."}, "notes": ["Charges from +1 to −1 were calculated, in a supercell of 84 atoms whose images lie 10.2 Å apart. There, at one mean-value k-point, away from Γ, VASP relaxed nine defect structures with PBEsol, and then, with r²SCAN, the best at each charge that the defect held. A relaxation stops, often at its first step in the second functional, once it is predicted to gain under 4 meV more in the first or 8 meV in the second, and that gain is counted. One that runs out of steps may have up to 50 meV left. The size correction (after Kumagai and Oba) uses a static permittivity of 10.8 to 11.9 by axis. Of two sites it is on the one that is lowest at a charge of −1, by 0.28 eV in PBEsol. Its other charges were started only there, and on another site its levels may differ.", "N₂ and O₂ are taken as no richer than at 1000 K and 1 bar, and all else is at 0 K.", "The remaining notes are on the crystal's structure and ground state.", "The gap of an oxide of Zn, Cd, In or tetravalent Sn in r²SCAN is often half the real one."], "caution": "Some of these results are doubtful; see the notes after them.", "structure": {"cell": {"a": 5.811, "b": 5.934, "c": 8.328}, "sites": [["Zn", "4c", 0.25, 0.25, 0.25], ["Ga", "4a", 0, 0, 0], ["Ga", "4e", 0, 0.25, 0.6347], ["O", "8h", 0, 0.005, 0.2354], ["O", "8i", 0.2352, 0.25, 0.9979]], "relaxed_in": "r²SCAN", "starting_structure": "a guess, made by putting other elements into another crystal's structure, and relaxing or resizing it with learned potentials"}, "values": {"host_band_gap_eV": 3.36, "stable_charges": [0, -1], "transition_levels": [{"charges": "0/-1", "above_valence_band_eV": 1.81, "below_conduction_band_eV": 1.55}], "formation_energy_with_fermi_level_at_valence_band_top_eV": {"0": 2.27, "-1": 4.09}, "formation_energy_with_fermi_level_in_mid_gap_eV": 2.27, "growth_for_these_energies": {"favours_the_defect": "most", "chemical_potentials_from_elements_at_0_K_eV": {"N": -1.03, "O": -3.27}, "in_equilibrium_with": ["N₂ gas at 1000 K and 1 bar", "elemental Zn", "solid ZnO from the Materials Project"]}, "unpaired_electrons": {"0": 1, "-1": 0}, "capture_of_a_carrier": {"charge_before": -1, "captures": "hole", "zero_phonon_line_eV": 1.81, "relaxation_energy_eV": 0.65, "mean_phonon_energy_meV": 49, "huang_rhys_factor": 13.2, "classical_barrier_to_nonradiative_capture_eV": 0.52, "emission_peak_if_radiative_eV": 1.16, "emission_width_at_300_K_eV": 0.49}}, "ground_state": {"method": "r²SCAN", "program": "our DFT code", "energy_above_hull_meV_per_atom": 57, "magnetic_order": "none"}, "notes_on_the_results": {"notes": ["Aligned by the mean electrostatic potential, HSE06's valence-band top lies 0.99 eV below r²SCAN's, and its conduction-band bottom 0.32 eV above r²SCAN's, whose gap is 2.06 eV with the supercell's settings. Unless it is said below, a deep level stays put while those edges move, so its depth changes by that edge's shift.", "At a charge of −1, it has 3 Ga at 1.86 to 1.95 Å and 1 Zn at 1.99 Å, where O had 3 Ga at 1.89 to 2.02 Å and 1 Zn at 2.10 Å. At a charge of 0, with one unpaired electron and 56% of the atoms' spin on one N, it has 3 Ga at 1.92 to 2.00 Å and 1 Zn at 2.10 Å, where O had 3 Ga at 1.89 to 2.02 Å and 1 Zn at 2.10 Å.", "These energies put the crystal 3 meV per atom above its competing phases of other formulas, which is within the functional's error, so it is taken as level with them, which narrows the chemical potentials' range or fixes them.", "At a charge of −1 the defect can capture a hole from the valence-band top, which frees 1.81 eV. The atoms then move, by 1.5 amu^½ Å in mass-weighted distance, and give 0.65 eV to phonons, so the emission peaks at 1.16 eV. Of that relaxation, 0.31 eV is the correction for the cell's size, mostly for the ions' polarisation beyond it. The motion and its forces are only those within the cell. By the forces that set off that motion, the phonons' mean energy is 49 meV, and so the Huang–Rhys factor is 13. That makes the band 0.42 eV wide at half its height in the cold, and 0.49 eV at 300 K. The two states' parabolas cross 0.52 eV up, which is the classical barrier to capture without light. Any error in HSE06's gap passes into these energies. Stiff modes rule the phonons' mean energy, so the Huang–Rhys factor is a lower bound. The hole is taken from its band's edge, though by this method it first traps itself in this crystal, by 0.33 eV, which would lower the zero-phonon line by as much. In our tests in GaN, this method's emission peaks were 0.15 to 0.9 eV too low.", "With the Fermi level at the valence-band top, the formation energy is 3.79 eV at a charge of +1. By these runs that charge is never stable, and in a larger cell the defect may not keep it.", "Only the nearest neighbours are listed, so longer bonds may be left out. HSE06 often makes so wide a gap too narrow, by a few tenths of an eV or, in the widest, by over 2 eV, so levels may lie further from one edge or both than is given, and one just inside the true gap may be missed. The edges' error also passes into the formation energies of charged states, and of those with a shallow or localised carrier.", "The remaining notes are on the crystal's structure and ground state.", "The crystal lies 57 meV per atom above another structure of this formula, one from the Materials Project in space group Fd-3m."]}, "run_times": {"this_property": ["Our DFT code, r²SCAN single point (14 atoms, 4×4×4 k-mesh): 8 s on 4 vCPUs (AMD EPYC).", "Our DFT code, HSE06 single point (14 atoms, 4×4×4 k-mesh): 16 s on 16 vCPUs (AMD EPYC).", "Our DFT code, r²SCAN single point with band energies (14 atoms, 5×5×5 k-mesh, bands at 4 k-points): 12 s on 4 vCPUs (AMD EPYC).", "Our DFT code, r²SCAN DFPT Γ-point phonons, permittivity and Born charges with their ground state (14 atoms, 5×5×5 k-mesh, further k-points of its own for the field's response): 43 s on 16 vCPUs (AMD EPYC).", "pydefect, finite-size charge corrections, 10 runs: 2 to 3 s each on 4 vCPUs, summing to 22 s.", "Its runs, timed or not, include those on the perfect crystal, and any on an element, but not those behind its hull of competing phases."]}}